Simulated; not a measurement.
{"formula": "GaAl4P5", "space_group": "Imm2", "property": "refractive index and optical absorption", "method": {"name": "r²SCAN by independent particles, moved to HSE06's gap, without excitons, local fields, phonons or spin–orbit coupling", "program": "dft", "known_error": "In our tests on 54 crystals with direct gaps over 1.2 eV, it missed the refractive index measured below the gap by 3% on average, while Abbe numbers were about a quarter too high, and absorption near the edge was often only half the measured."}, "notes": ["The onsets share the error of HSE06's gap. In our tests on 150 semiconductors to which it gave 1 to 4 eV, HSE06 missed the measured gap by 0.3 eV on average, and was up to about 1 eV too narrow in ionic ones.", "Coordinates of k are in the reciprocal axes of the conventional cell.", "The remaining notes are on the crystal's structure and ground state.", "The gap in r²SCAN is typically 20 to 30% too narrow, by our tests."], "structure": {"cell": {"a": 3.872, "b": 19.351, "c": 5.47}, "sites": [["Ga", "2a", 0, 0, 0], ["Al", "4d", 0, 0.1998, 0.0001], ["Al", "4d", 0, 0.4002, 0], ["P", "2b", 0, 0.5, 0.7496], ["P", "4d", 0, 0.0998, 0.7497], ["P", "4d", 0, 0.3, 0.7501]], "relaxed_in": "r²SCAN", "starting_structure": "a guess, made by putting other elements into another crystal's structure, and relaxing or resizing it with learned potentials"}, "values": {"refractive_index_at_long_wavelengths": 2.75, "electronic_permittivity": 7.56, "refractive_index_at_589_nm": 2.94, "refractive_index_at_589_nm_by_polarisation": {"along a": 2.95, "along b": 2.94, "along c": 2.94}, "birefringence_at_long_wavelengths": 0.002, "birefringence_at_589_nm": 0.004, "abbe_number": null, "onset_of_direct_absorption_at_1_per_μm_eV": 3.48, "onset_above_band_gap_eV": 1.21, "onset_of_direct_absorption_at_10_per_μm_eV": 3.94, "direct_absorption_at_589_nm_per_μm": 0, "efficiency_of_an_ideal_solar_cell_0.5_μm_thick_by_direct_absorption_percent": 1.8}, "ground_state": {"method": "r²SCAN", "program": "dft", "energy_above_hull_meV_per_atom": 2, "magnetic_order": "none"}, "notes_on_the_results": {"notes": ["Every transition is moved up by 0.36 eV, which makes the least direct gap 2.31 eV, as in HSE06. The band gap in HSE06 is 2.27 eV, and without phonons nothing is absorbed between the two.", "The transition across r²SCAN's least direct gap, at the zone-boundary point k = (0, 1, 0), is forbidden or nearly so: its Kane energy 2|p|²/m is under 0.01 eV. The first transition at that point whose mean Kane energy is 1 eV or more lies 2.27 eV higher.", "Direct absorption that is under 1 per μm, but can still matter in a thick piece, begins at the least direct gap of 2.31 eV.", "Some polarisation reaches 1 per μm at 3.37 eV, and at 3.62 eV all of them do, a spread of 0.24 eV. By axis, it is first reached at 3.37 eV along a, 3.62 eV along b and 3.46 eV along c.", "Up to 9 eV, the mean ε₂, smoothed, has peaks of 29 at 5.3 eV and 16 at 6.3 eV.", "The mean index rises by 0.1585 from 656 to 486 nm, for an Abbe number of 12.3, which doesn't count, since the crystal absorbs at or near those wavelengths.", "Sunlight (AM1.5G) offers 9.5 mA/cm² above the band gap of 2.27 eV, of which a film 500 nm thick on a mirror, with no reflection at its front, absorbs 1.0. With only the radiative loss of a perfect absorber with that gap, a film's efficiency would be 1.8%."]}, "run_times": {"this_property": ["HSE06 single point with band energies (10 atoms, 64 k-points, bands at 2 k-points): 62 s on 16 vCPUs (Intel Xeon).", "r²SCAN single point with independent-particle optics, 2 runs (10 atoms, 80 k-points): 6 s (1 k-point for the optics, 17 empty bands) and 58 s (40 empty bands) on 4 vCPUs (AMD EPYC).", "Together these used 21 vCPU-minutes."]}}